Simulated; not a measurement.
{"formula": "Cs2LiTi3F12", "space_group": "R-3m", "property": "magnetic ordering temperature, exchange couplings and magnons", "method": {"name": "r²SCAN+U (U = 1.4 eV on Ti) fit to collinear orders' energies, with a classical Monte Carlo", "program": "The DFT code and UppASD 6.0.2", "known_error": "On oxides and fluorides with a U it was mostly too low, and came within a quarter of the measured ordering temperature for 7 of 9 in our first test but only 1 of 11 in a second, where it gave 0.1 to 2 times the measured one, and it was far too high for a ferromagnetic iodide."}, "notes": ["These values belong to the calculated collinear order, which may well not be the real one, and another order would have others.", "The couplings are from the energies of collinear orders, with the relaxed crystal held. 14 runs were made, in cells of up to 36 atoms. The k-meshes have 24 to 50 points.", "The Curie–Weiss temperature is much rougher than an ordering temperature, and can have the wrong sign where couplings compete.", "A coupling's neighbours are the number of such pairs that an atom of its first site has, on average.", "With the same couplings, quantum spins S would have mean-field and Curie–Weiss temperatures (S + 1)/S times as large as these classical ones.", "With a U the couplings and magnons may still be too strong. Classical spins order too low, which can hide that in the temperature.", "The remaining notes are on the crystal's structure and ground state.", "In our tests on five chlorides and bromides, the gap in r²SCAN with a U was up to 1.5 eV too narrow. We have tested no fluoride, whose gap may be several eV too narrow.", "r²SCAN+U can choose the wrong magnetic order, or give one to a crystal that really has none.", "A U can give moments to a compound with one d electron that really has none, as it does the metal SrVO₃, and VO₂, whose ions really pair."], "caution": "Some of these results are doubtful; see the notes after them.", "values": {"curie_temperature_K": 3.1, "mean_field_temperature_K": 7.8, "curie_weiss_temperature_K": 7.8, "model_keeps_the_order": true, "magnon_bandwidth_meV": 6.0, "mean_spins_with_what_they_induce_μB": {"Ti": 1.0}, "chief_couplings": [{"pair": "Ti–Ti", "distance_Å": 3.75, "neighbours": 4, "J_meV": 0.49}, {"pair": "Ti–Ti", "distance_Å": 6.5, "neighbours": 4, "J_meV": 0.01}, {"pair": "Ti–Ti", "distance_Å": 7.5, "neighbours": 4, "J_meV": 0.01}]}, "structure": {"cell": {"a": 7.504, "c": 17.696}, "sites": [["Cs", "6c", 0, 0, 0.3699], ["Li", "3a", 0, 0, 0], ["Ti", "9d", 0.5, 0, 0.5], ["F", "18h", 0.1295, 0.8705, 0.9363], ["F", "18h", 0.1315, 0.8685, 0.1916]], "relaxed_in": "r²SCAN+U (U = 1.4 eV on Ti)", "starting_structure": "a calculated one from the Alexandria database"}, "ground_state": {"method": "r²SCAN+U", "program": "dft", "energy_above_hull_meV_per_atom": 0, "magnetic_order": "ferromagnetic", "kind_of_order_is_decided_in_this_method": false}, "notes_on_the_results": {"notes": ["They are fitted to E = −Σ J e·e over pairs of unit vectors, so a positive J favours parallel spins. There are 7 couplings, out to 7.5 Å, which take in those of longer bonds. Of the couplings, 4 are too small to tell from none, and taken as none. The fit misses the energies by 0.00 meV per spin, where those energies span 1.3 meV per spin.", "All of one atom's couplings add up to: Ti +2.01 meV.", "In the model this order is stable against every small turn, so no spiral, canting or other order lies lower.", "In one direction its order has next to no stiffness, since its layers or chains are hardly coupled or since couplings cancel, and a lone layer or chain of such spins never quite orders. So the Monte Carlo's figure is only an estimate: the temperature at which the order spreads across the finite sample that was simulated, or across one of its layers. Whether and where the real crystal orders would depend on its anisotropy and on quantum fluctuations, which are left out.", "The magnons are from linear spin-wave theory without anisotropy, and some spins twist almost freely, at least in one direction, so no stiffness is given for the long waves.", "The remaining notes are on the crystal's structure and ground state.", "The magnetic order is undecided, since the lowest states are too close to rank with confidence."]}, "run_times": {"this_property": ["r²SCAN+U single point, 12 runs (36 atoms, spin-polarised): from 7 s (25 k-points) to 45 s (24 k-points) on 16 vCPUs, summing to 4.4 min.", "r²SCAN+U single point, 2 runs (18 atoms, 50 k-points, spin-polarised): 13 to 36 s each on 4 vCPUs (Intel Xeon).", "UppASD, classical Heisenberg Monte Carlo temperature scan with the model's ground state and spin waves (3 spins and 18 couplings per cell, supercells of some thousands of spins): 41 s on 16 vCPUs (AMD EPYC).", "Together these used 85 vCPU-minutes."]}}